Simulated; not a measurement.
{"formula": "YIn2CrS6", "space_group": "R3", "property": "orbital make-up of the electronic states", "method": {"name": "r²SCAN, with Löwdin's projections of the states", "program": "our DFT code", "known_error": "In our tests on 61 crystals, our DFT code and VASP agreed within 0.05 eV on a centre and 1 point on a share nine times in ten, but another choice of orbitals often changes a share by 10 to 60% of itself, and typically moves a centre by 0.1 eV, or by 0.3 for an early metal's d and 0.7 for a metal's p."}, "notes": ["Our DFT code projects the states on free atoms' orbitals, made orthogonal by Löwdin's method, and our own script averages over energy, so counts and shares are approximate.", "A shell's centre is the mean energy of the middle 80% of its filled states, over all its element's atoms, and its marks are the means around their 10% and 90% points. Its count includes its share of the bonds, so a formally empty shell has one too.", "Energies are from the valence-band top, and states are counted down to −17 eV. A shell may have gaps between its marks, so its centre is a mean and needn't be a level. Weight in a distant band can pull a mark far out, and the centre too.", "The shares of the highest filled and the lowest empty state are means over any states that are degenerate with them. Those within 0.3 eV can differ, since a flatter band nearby can outweigh that state.", "The rest of the states lies in shells that aren't named, such as most elements' outer s, or in no orbital, as between the atoms. Most metals' empty p shells aren't projected on, so their neighbours' counts and shares take in part of that weight.", "The d shell of Y is wide enough to take in part of the neighbours' states, so its weight in the filled states can be too high.", "These states are calculated without spin–orbit coupling, which would split In 5p.", "The remaining notes are on the crystal's structure and ground state.", "r²SCAN can choose the wrong magnetic order, or give one to a crystal that really has none."], "caution": "The crystal's structure or ground state is in some doubt; see the notes after the results.", "structure": {"cell": {"a": 6.528, "c": 17.646}, "sites": [["Y", "3a", 0, 0, 0], ["In", "3a", 0, 0, 0.2007], ["In", "3a", 0, 0, 0.7114], ["Cr", "3a", 0, 0, 0.508], ["S", "9b", 0.0275, 0.6938, 0.1016], ["S", "9b", 0.0488, 0.3772, 0.261]], "relaxed_in": "r²SCAN", "starting_structure": "a calculated one from the Alexandria database"}, "values": {"filled_shells": {"Y 4d": {"electrons_per_atom": 1.7, "centre_eV": null, "lower_mark_eV": null, "upper_mark_eV": -0.7}, "In 5s": {"electrons_per_atom": 0.9, "centre_eV": -5.82, "lower_mark_eV": -12.4, "upper_mark_eV": -2.3}, "In 5p": {"electrons_per_atom": 1.5, "centre_eV": null, "lower_mark_eV": null, "upper_mark_eV": -1.3}, "Cr 3d": {"electrons_per_atom": 4.6, "centre_eV": -1.8, "lower_mark_eV": -4.5, "upper_mark_eV": -0.3}, "S 3p": {"electrons_per_atom": 4.7, "centre_eV": -2.04, "lower_mark_eV": -4.4, "upper_mark_eV": -0.4}}, "shares_within_0.3_eV_of_the_valence_band_top_percent": {"S 3p": 78, "Cr 3d": 16, "Y 4d": 2, "In 5p": 1, "the rest": 2}, "shares_within_0.3_eV_of_the_conduction_band_bottom_percent": {"Cr 3d": 44, "S 3p": 27, "Y 4d": 10, "In 5s": 7, "In 5p": 2, "the rest": 10}, "shares_of_the_highest_filled_state_percent": {"S 3p": 83, "Cr 3d": 12, "Y 4d": 2, "In 5p": 1, "the rest": 2}, "shares_of_the_lowest_empty_state_percent": {"Cr 3d": 48, "S 3p": 23, "Y 4d": 16, "In 5s": 3, "In 5p": 1, "the rest": 10}}, "ground_state": {"method": "r²SCAN", "program": "our DFT code", "energy_above_hull_meV_per_atom": 64, "magnetic_order": "antiferromagnetic"}, "notes_on_the_results": {"notes": ["Part of Y 4d lies far down, among the s bands, which pull its lower mark down to −11.8 eV, and can pull its centre too, which comes out at −3.59 eV, so neither is given as a value.", "Part of In 5p lies far down, among the s bands, which pull its lower mark down to −12.3 eV, and can pull its centre too, which comes out at −5.81 eV, so neither is given as a value.", "The remaining notes are on the crystal's structure and ground state.", "Without a U, the gap in r²SCAN of a compound with moments on an open d shell can be several times too narrow."]}, "run_times": {"this_property": ["Our DFT code, r²SCAN single point with density of states (20 atoms, 48 k-points, 432-point k-mesh for the density of states, spin-polarised): 4.4 min on 16 vCPUs (AMD EPYC)."]}}